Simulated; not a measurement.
{"formula": "Co3Ni", "space_group": "C2/m", "property": "relaxed structure and formation energy", "method": {"name": "r²SCAN", "program": "dft", "known_error": "On magnetic metals in our tests, it missed measured formation enthalpies by 0.08 eV per atom and volumes by 2% on average. Its competing phases and elements may have used any of our builds. Put on one zero, their energies agreed within 0.13 meV per atom in nine of ten, but about one magnetic run in fifty ended in another state."}, "notes": ["A learned potential took the relaxation's first steps, and DFT finished it. No distortion of lower symmetry was looked for, except any that an order of spins or orbitals brings, so the crystal may be unstable against one.", "The hull is built from a list of measured and predicted phases of these elements, in the same method. Most of those were relaxed by a learned potential and then loosely by DFT, which in a few left the potential's cell as it was.", "In our tests the cohesive energies of 22 transition metals missed by 0.4 eV per atom on average, and a compound carries its elements' errors in proportion.", "The states at the Fermi level are averaged over about 0.1 eV.", "A label such as Co1 counts that element's sites, in the structure's order.", "The formation energy is relative to ferromagnetic fcc Co (lower in r²SCAN than its usual form) and ferromagnetic fcc Ni.", "r²SCAN puts the magnetic metals Cr, Fe and Co too low in energy beside many of their compounds, so one that has been made can seem unstable, most of all where that element is among its competing phases. In our tests, the formation energies of CoSb, Co₂P, Zr₂Co, HfCo₂, FeGe, FeSi and Cr₃Si lay about 0.1 to 0.2 eV per atom above measured ones, but those of Pt's alloys with Cr or Fe (CrPt₃, FePt, FePt₃ and Fe₃Pt) lay about as far below.", "r²SCAN can give a metal moments that are too large, or that the real one lacks, and can choose the wrong order."], "caution": "Some of these results are doubtful; see the notes after them.", "values": {"formation_energy_eV_per_atom": 0.02, "energy_above_hull_meV_per_atom": 41, "cohesive_energy_eV_per_atom": 4.69, "band_gap_eV": 0.0, "states_at_fermi_level_per_eV_per_atom": 1.04, "unenhanced_sommerfeld_coefficient_mJ_per_K2_per_mol_of_atoms": 2.44, "density_g_per_cm3": 9.15, "volume_Å3_per_atom": 10.68, "magnetic_order": "ferromagnetic", "kind_of_order_is_decided_in_this_method": true, "net_moment_μB_per_formula_unit": 6.21, "dimensions_of_bonding": 3, "is_polar": false, "nearest_neighbours_Å": {"Co–Co": 2.46, "Co–Ni": 2.47}, "neighbours": {"Co1": "8 Co (4 at 2.46, 2 at 2.47 and 2 at 2.49 Å) and 4 Ni at 2.47 Å [cuboctahedron]", "Co2": "9 Co at 2.46 to 2.49 Å and 3 Ni (2 at 2.47 and 1 at 2.48 Å) [cuboctahedron]", "Ni": "10 Co (8 at 2.47 and 2 at 2.48 Å) and 2 Ni at 2.47 Å [cuboctahedron]"}, "lowest_mixture_of_other_formulas": [{"formula": "CoNi", "space_group": "Pmma", "share_of_atoms": 0.5, "formation_energy_eV_per_atom": -0.024, "structure_is_from": "our own calculations"}, {"formula": "Co", "share_of_atoms": 0.5}], "energy_above_that_mixture_meV_per_atom": 32}, "structure": {"cell": {"a": 8.224, "b": 2.473, "c": 4.276, "beta": 100.73}, "sites": [["Co", "2a", 0, 0, 0], ["Co", "4i", 0.251, 0, 0.7517], ["Ni", "2d", 0, 0.5, 0.5]], "relaxed_in": "r²SCAN", "before_relaxation": {"source": "a calculated one from the Alexandria database", "space_group": "C2/m", "cell": {"a": 8.268, "b": 2.481, "c": 4.315, "beta": 100}, "sites": [["Co", "2a", 0, 0, 0], ["Co", "4i", 0.2512, 0, 0.7519], ["Ni", "2d", 0, 0.5, 0.5]]}}, "notes_on_the_results": {"notes": ["The crystal lies 41 meV per atom above another structure of this formula, one from the Materials Project in space group P6_3/mmc. That structure has a formation energy of −0.021 eV per atom and 10.6 Å³ per atom, and is listed with 8 atoms in its primitive cell. On its own mesh of k-points, that structure's gap is zero in r²SCAN."]}, "run_times": {"relaxation_and_ground_state": ["The learned potential PET-OMat, first guess at the structure, which DFT may not use (4 atoms): 9 s on 4 vCPUs (AMD EPYC).", "r²SCAN single point, 12 runs: from 11 s (4 atoms, 768 k-points, light settings) to 51 s (8 atoms, 384 k-points, spin-polarised, light settings) on 4 vCPUs (Intel Xeon), summing to 5.1 min.", "r²SCAN single point, 4 runs (8 atoms, spin-polarised): from 14 s (384 k-points, light settings) to 28 s (1,000 k-points) on 16 vCPUs (Intel Xeon), summing to 77 s.", "r²SCAN relaxation, 5 runs (spin-polarised): from 27 s (4 atoms, 972 k-points, 6 steps) to 67 s (4 atoms, 5,120 k-points, 6 steps) on 16 vCPUs (Intel Xeon), summing to 3.8 min.", "r²SCAN single point with band energies, 2 runs (4 atoms, 5,120 k-points, bands at 676 k-points, spin-polarised): 35 to 43 s each on 16 vCPUs (Intel Xeon).", "Together these used 2.0 vCPU-hours."]}}